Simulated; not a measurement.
{"formula": "ScFeCoP2", "space_group": "I-4m2", "property": "Mössbauer parameters", "of": {"nucleus": "57Fe"}, "method": {"name": "r²SCAN", "program": "dft", "known_error": "In our tests its isomer shifts missed 37 measured ones by 0.07 mm/s on average, and its splittings were typically a quarter off, but far more in FeSi, FeP and FeSe and where d orbitals are nearly degenerate."}, "notes": ["The parameters are for atoms at rest. Velocities are for the γ ray of 14.41 keV. The splitting has the sign of eQVzz, for the excited level's tabulated quadrupole moment Q of +160 mb (Stone, IAEA, INDC(NDS)-0833, 2021).", "The isomer shift is against α-iron, at room temperature, from the density at the nucleus by a straight line that is fitted to the measured shifts of 37 sites.", "The remaining notes are on the crystal's structure and ground state.", "r²SCAN puts the magnetic metals Cr, Fe and Co too low in energy beside many of their compounds, so one that has been made can seem unstable, most of all where that element is among its competing phases."], "structure": {"cell": {"a": 3.679, "c": 9.228}, "sites": [["Sc", "2a", 0, 0, 0], ["Fe", "2c", 0, 0.5, 0.25], ["Co", "2d", 0, 0.5, 0.75], ["P", "4e", 0, 0, 0.3776]], "relaxed_in": "r²SCAN", "starting_structure": "a calculated one from the Alexandria database"}, "values": {"sites": {"Fe": {"isomer_shift_mm_per_s": 0.21, "quadrupole_splitting_mm_per_s": -0.26, "Vzz_1e21_V_per_m2": -1.55, "asymmetry": 0, "Vzz_axis": "along c"}}}, "ground_state": {"method": "r²SCAN", "program": "dft", "energy_above_hull_meV_per_atom": 37, "magnetic_order": "none"}, "notes_on_the_results": {"notes": ["By Löwdin's projections, Fe's d orbitals hold 7.19 electrons, and dxy + dx²−y² − (dxz + dyz)/2 − dz² is −0.11, with z along the axis of Vzz. These counts move charge from anions to cations, so they compare only between sites with like neighbours, and to about 0.03 electron. A positive imbalance makes Vzz more positive, but uneven p orbitals, which aren't counted, often outweigh it."]}, "run_times": {"this_property": ["r²SCAN single point with electric field gradients, 2 runs (5 atoms): 23 s (3,087 k-points) and 37 s (6,561 k-points) on 4 vCPUs (AMD EPYC).", "r²SCAN single point (5 atoms, 1,600 k-points): 18 s on 4 vCPUs (AMD EPYC).", "Together these used 5.2 vCPU-minutes."]}}